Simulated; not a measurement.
{"formula": "C12H14CoN4O6", "space_group": "P-1", "property": "band gap and magnetic moments under pressure", "method": {"name": "r²SCAN+rVV10, from cells of slightly less and more volume with the shape and atoms relaxed, at 0 K", "program": "dft", "known_error": "In our tests of r²SCAN on nine mostly stiff crystals without moments, the gap's dE/d ln V was on average 1.0 eV from the measured one and its dE/dP 7 meV per GPa, though a soft crystal's error per GPa can be many times that, and those tests say nothing of a magnet's slopes."}, "notes": ["Its molecules, chains or layers are only weakly bound to one another, so the modulus, and any slope per GPa, is rough.", "The remaining notes are on the crystal's structure and ground state.", "Without a U, the gap in r²SCAN+rVV10 of a compound with moments on an open d shell can be several times too narrow.", "r²SCAN+rVV10 can choose the wrong magnetic order, or give one to a crystal that really has none."], "caution": "Some of these results are doubtful; see the notes after them.", "structure": {"cell": {"a": 4.995, "b": 6.274, "c": 12.12, "alpha": 104.42, "beta": 90.32, "gamma": 112.39}, "sites": [["Co", "1a", 0, 0, 0], ["C", "2i", 0.007, 0.1114, 0.7834], ["C", "2i", 0.0474, 0.1109, 0.6702], ["C", "2i", 0.1484, 0.7519, 0.1442], ["C", "2i", 0.2216, 0.8437, 0.7691], ["C", "2i", 0.2596, 0.8428, 0.6548], ["C", "2i", 0.3939, 0.6882, 0.5837], ["O", "2i", 0.1708, 0.7733, 0.0422], ["O", "2i", 0.2485, 0.6339, 0.1874], ["O", "2i", 0.3916, 0.2907, 0.0712], ["N", "2i", 0.0973, 0.9775, 0.8326], ["N", "2i", 0.1728, 0.978, 0.6058], ["H", "2i", 0.03, 0.7835, 0.3699], ["H", "2i", 0.2971, 0.7384, 0.8098], ["H", "2i", 0.2246, 0.5258, 0.5285], ["H", "2i", 0.3659, 0.4415, 0.1072], ["H", "2i", 0.5354, 0.7824, 0.5279], ["H", "2i", 0.4838, 0.3683, 0.3629], ["H", "2i", 0.5587, 0.3134, 0.0267]], "relaxed_in": "r²SCAN+rVV10", "starting_structure": "a measured one from the Crystallography Open Database"}, "values": {"gap_slope_with_pressure_meV_per_GPa": -61.6, "gap_slope_with_log_volume_eV": 0.89, "least_direct_gap_slope_with_log_volume_eV": 0.89, "log_moment_slope_with_log_volume": -0.03, "hydrostatic_bulk_modulus_GPa": 14.4}, "ground_state": {"method": "r²SCAN+rVV10", "program": "dft", "energy_above_hull_meV_per_atom": 177, "band_gap_eV": 1.48, "magnetic_order": "ferromagnetic", "kind_of_order_is_decided_in_this_method": false}, "notes_on_the_results": {"notes": ["With 2% less and more volume (steps of 0.02 in ln V), and the shape and atoms relaxed, in the same magnetic order, the pressure changes by +0.31 and −0.26 GPa, which is a bulk modulus of 14.4 GPa. Each 1% of volume changes a by 0.30%, b by 0.25% and c by 0.23%, and the angles too.", "The r²SCAN+rVV10 gap changes by −18 meV when squeezed and by +18 meV when stretched, so dE/d ln V is 0.89 eV and dE/dP is −61.6 meV per GPa.", "The gap stays direct, so the least direct gap has nearly the same slope.", "The integral of the spin density's size, which is 0.09 μB per atom, changes by +0.06% when squeezed and by −0.06% when stretched, so d ln m/d ln V is −0.03. The net moment doesn't change.", "A slope of under 1 eV in the volume is within the method's error, so even its sign is unsure.", "The remaining notes are on the crystal's structure and ground state.", "Its volume ends 8% smaller than in the measured structure from which it began. The calculation leaves out thermal and zero-point expansion.", "The magnetic order is undecided, since the lowest states are too close to rank with confidence.", "With one of its ions in another spin state, the crystal lies about as low, and the real one may be in that state."]}, "run_times": {"this_property": ["r²SCAN+rVV10 relaxation in a fixed cell, 11 runs (37 atoms, 140 k-points, spin-polarised): from 89 s (6 steps) to 11 min (9 steps) on 16 vCPUs, summing to 38 min.", "r²SCAN+rVV10 single point with band energies, 3 runs (37 atoms, 140 k-points, bands at 58 k-points, spin-polarised): 46 s to 2.3 min each on 16 vCPUs, summing to 4.6 min.", "Together these used 11 vCPU-hours."]}}